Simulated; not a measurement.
{"formula": "VZn5", "space_group": "Cmmm", "property": "core-level shift in X-ray photoemission", "of": {"line": "V 2p", "reference": "vanadium, in space group 229"}, "method": {"name": "r²SCAN without spin–orbit coupling, with a core electron lifted to the Fermi level on one atom in a supercell of 36 atoms, and the valence electrons relaxed (ΔSCF). Our own script subtracts the reference crystal's result", "program": "VASP 6.6.1", "known_error": "Our only tests on magnets were ten lines of Fe, Co, Ni, NiO, Co₃Sn₂S₂, CuBi₂O₄ and VN (to which r²SCAN gives moments), of which divalent Cu's lay 1.5 eV below the measured one, and the others from 0.7 below to 0.4 above, while in ionic oxides without moments most lines were about 1 eV too high."}, "notes": ["A positive shift is a higher binding energy than the reference's. The initial-state part is from the level's depth in the ground state, and the screening part is positive where the hole is screened less well than in the reference. Satellites, vibrations and surfaces are left out.", "The level's depth is from the crystal's own cell, and the screening part from two runs of the supercell with the same settings, with the hole and without. There the hole's atom is a species of its own, and the others may have softer PAW files.", "The reference was calculated at its measured structure.", "The remaining notes are on the crystal's structure and ground state.", "r²SCAN can give a metal moments that are too large, or that the real one lacks, and can choose the wrong order."], "structure": {"cell": {"a": 3.866, "b": 11.047, "c": 3.946}, "sites": [["V", "2a", 0, 0, 0], ["Zn", "2c", 0.5, 0, 0.5], ["Zn", "4i", 0, 0.3272, 0], ["Zn", "4j", 0, 0.1648, 0.5]], "relaxed_in": "r²SCAN", "starting_structure": "a calculated one from the Alexandria database"}, "values": {"binding_energy_from_the_fermi_level_eV": 511.59, "binding_energy_shift_eV": -0.51, "initial_state_part_eV": 0.28, "screening_part_eV": -0.8, "counted_from": "the Fermi level", "reference_counted_from": "the Fermi level"}, "ground_state": {"method": "r²SCAN", "program": "our DFT code", "energy_above_hull_meV_per_atom": 24, "magnetic_order": "antiferromagnetic"}, "notes_on_the_results": {"notes": ["The spins were started in the crystal's antiferromagnetic order. The reference, vanadium, is calculated with no moments allowed, so any shift includes what the moments themselves do. The calculated moment on V, if it is real, would split the line into a multiplet. That is left out, since the level is averaged over both spins, so a spectrum's tallest peak may lie elsewhere. The hole changes its atom's valence moment from 1.9 to 3.5 μB. A real line then has satellites, and this is the energy of its best screened part."]}, "run_times": {"this_property": ["VASP, r²SCAN ground state with its core levels, 2 runs: 14 s (1 atom, 25×25×25 k-mesh) and 8.5 min (12 atoms, 540 k-points, spin-polarised) on 16 vCPUs.", "VASP, r²SCAN ΔSCF core-level binding energy from a ground state and a core-hole run, 2 runs: 2.9 min (27 atoms, 4×4×4 k-mesh) and 23 min (36 atoms, 45 k-points, spin-polarised) on 16 vCPUs (AMD EPYC).", "Together these used 9.4 vCPU-hours.", "Its runs, timed or not, include those on its reference."]}}